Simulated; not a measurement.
{"formula": "C8H14CuN4O8", "space_group": "P2_1/c", "property": "electric field gradients and quadrupole couplings", "method": {"name": "r²SCAN+rVV10", "program": "dft", "known_error": "In our tests on 74 crystals, none a known magnet or with a U, 83 quadrupole couplings lay typically 10% from the measured ones, but small ones can be far off, and in four salts with nearly degenerate d orbitals Fe's Mössbauer splittings were mostly 1.6 to 3 times too large."}, "notes": ["The gradients are for atoms at rest. Vzz is the tensor's principal value of largest size. A coupling is the size of eQVzz/h, for the isotope's tabulated quadrupole moment Q (Stone, IAEA, INDC(NDS)-0833, 2021). A site's number counts its element's sites in the structure's order.", "The gradients are those of the magnetic state, whose order, uneven filling of the orbitals or slight distortion can give a site a gradient or an asymmetry that the structure's symmetry forbids. Where it makes a site's atoms differ, the largest is given. An NQR line leaves out the hyperfine field of that order, which would split it.", "Our tests had no ²H, and no ¹⁴N in a molecule. Where water or a CH₃, NH₃ or NH₄ group turns, a measured coupling is an average, and can be far smaller.", "The remaining notes are on the crystal's structure and ground state.", "r²SCAN binds monovalent Cu in oxides too weakly against divalent Cu and the metal, by about 0.1 eV for each Cu atom in our test against measurement. So it makes Cu₂O unstable against CuO and Cu, though the real one is stable.", "Without a U, the gap in r²SCAN+rVV10 of a compound with moments on an open d shell can be several times too narrow.", "r²SCAN+rVV10 can choose the wrong magnetic order, or give one to a crystal that really has none."], "caution": "Some of these results are doubtful; see the notes after them.", "values": {"sites": {"Cu": {"Vzz_1e21_V_per_m2": -15.9, "asymmetry": 0.23, "Vzz_axis": "at 89° to its shortest bond (to N)", "isotope": "63Cu", "quadrupole_coupling_size_MHz": 84.5, "highest_NQR_line_MHz": 42.6}, "C1": {"Vzz_1e21_V_per_m2": -2.58, "asymmetry": 0.16}, "C2": {"Vzz_1e21_V_per_m2": -1.66, "asymmetry": 0.39}, "C3": {"Vzz_1e21_V_per_m2": 1.72, "asymmetry": 0.52}, "C4": {"Vzz_1e21_V_per_m2": 3.43, "asymmetry": 0.39}, "O1": {"Vzz_1e21_V_per_m2": 10.3, "asymmetry": 0.53, "isotope": "17O", "quadrupole_coupling_size_MHz": 6.39, "highest_NQR_line_MHz": 1.83}, "O2": {"Vzz_1e21_V_per_m2": -11.5, "asymmetry": 0.96, "isotope": "17O", "quadrupole_coupling_size_MHz": 7.1, "highest_NQR_line_MHz": 1.89}, "O3": {"Vzz_1e21_V_per_m2": -13.7, "asymmetry": 0.76, "isotope": "17O", "quadrupole_coupling_size_MHz": 8.5, "highest_NQR_line_MHz": 2.34}, "O4": {"Vzz_1e21_V_per_m2": -12.3, "asymmetry": 0.56, "isotope": "17O", "quadrupole_coupling_size_MHz": 7.6, "highest_NQR_line_MHz": 2.16}, "N1": {"Vzz_1e21_V_per_m2": 6.05, "asymmetry": 0.54, "isotope": "14N", "quadrupole_coupling_size_MHz": 2.99, "highest_NQR_line_MHz": 2.65}, "N2": {"Vzz_1e21_V_per_m2": 6.79, "asymmetry": 0.62, "isotope": "14N", "quadrupole_coupling_size_MHz": 3.36, "highest_NQR_line_MHz": 3.04}, "H1": {"Vzz_1e21_V_per_m2": 2.89, "asymmetry": 0.09, "isotope": "2H", "quadrupole_coupling_size_MHz": 0.2, "highest_NQR_line_MHz": 0.154}, "H2": {"Vzz_1e21_V_per_m2": 2.3, "asymmetry": 0.22, "isotope": "2H", "quadrupole_coupling_size_MHz": 0.159, "highest_NQR_line_MHz": 0.128}, "H3": {"Vzz_1e21_V_per_m2": 3.53, "asymmetry": 0.09, "isotope": "2H", "quadrupole_coupling_size_MHz": 0.244, "highest_NQR_line_MHz": 0.188}, "H4": {"Vzz_1e21_V_per_m2": 2.87, "asymmetry": 0.06, "isotope": "2H", "quadrupole_coupling_size_MHz": 0.198, "highest_NQR_line_MHz": 0.151}, "H5": {"Vzz_1e21_V_per_m2": 3.29, "asymmetry": 0.14, "isotope": "2H", "quadrupole_coupling_size_MHz": 0.227, "highest_NQR_line_MHz": 0.178}, "H6": {"Vzz_1e21_V_per_m2": 3.11, "asymmetry": 0.11, "isotope": "2H", "quadrupole_coupling_size_MHz": 0.215, "highest_NQR_line_MHz": 0.167}, "H7": {"Vzz_1e21_V_per_m2": 3.68, "asymmetry": 0.13, "isotope": "2H", "quadrupole_coupling_size_MHz": 0.254, "highest_NQR_line_MHz": 0.199}}}, "structure": {"cell": {"a": 6.369, "b": 21.436, "c": 4.802, "beta": 108.12}, "sites": [["Cu", "2a", 0, 0, 0], ["C", "4e", 0.0794, 0.1777, 0.363], ["C", "4e", 0.216, 0.1145, 0.103], ["C", "4e", 0.2341, 0.1752, 0.2148], ["C", "4e", 0.325, 0.0794, 0.9226], ["O", "4e", 0.2516, 0.0237, 0.8574], ["O", "4e", 0.2616, 0.5516, 0.9184], ["O", "4e", 0.3405, 0.7202, 0.688], ["O", "4e", 0.4749, 0.1031, 0.8428], ["N", "4e", 0.0204, 0.6216, 0.1644], ["N", "4e", 0.0613, 0.0828, 0.1796], ["H", "4e", 0.0314, 0.2148, 0.4823], ["H", "4e", 0.1337, 0.6039, 0.068], ["H", "4e", 0.309, 0.5211, 0.0772], ["H", "4e", 0.3464, 0.2114, 0.1956], ["H", "4e", 0.3369, 0.7417, 0.5059], ["H", "4e", 0.3841, 0.5646, 0.8462], ["H", "4e", 0.4119, 0.6802, 0.6806]], "relaxed_in": "r²SCAN+rVV10", "starting_structure": "a measured one from the Crystallography Open Database"}, "ground_state": {"method": "r²SCAN+rVV10", "program": "dft", "energy_above_hull_meV_per_atom": 171, "magnetic_order": "ferromagnetic", "kind_of_order_is_decided_in_this_method": false}, "notes_on_the_results": {"notes": ["By Löwdin's projections, Cu's d orbitals hold 9.28 electrons, and dxy + dx²−y² − (dxz + dyz)/2 − dz² is −0.62, with z along the axis of Vzz. These counts move charge from anions to cations, so they compare only between sites with like neighbours, and to about 0.03 electron. A positive imbalance makes Vzz more positive, but uneven p orbitals, which aren't counted, often outweigh it.", "Where the asymmetry is near 1, Vzz's sign and axis say little.", "The remaining notes are on the crystal's structure and ground state.", "Its volume ends 5% smaller than in the measured structure from which it began. The calculation leaves out thermal and zero-point expansion.", "The magnetic order is undecided, since the lowest states are too close to rank with confidence."]}, "run_times": {"this_property": ["r²SCAN+rVV10 single point with electric field gradients (70 atoms, 80 k-points, spin-polarised): 2.6 min on 16 vCPUs (Intel Xeon).", "r²SCAN+rVV10 single point (70 atoms, 80 k-points, spin-polarised): 3.7 min on 16 vCPUs (Intel Xeon).", "Together these used 1.7 vCPU-hours."]}}